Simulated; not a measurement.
{"formula": "TlHgV2Br8", "space_group": "P1", "property": "relaxed structure and formation energy", "method": {"name": "r²SCAN+U+rVV10 (U = 1 eV on V)", "program": "our DFT code", "known_error": "On oxides and halides with a U in our tests, it missed measured formation enthalpies by 0.03 eV per atom and volumes by 2% on average. Its competing phases and elements may have used any of our builds. Put on one zero, their energies agreed within 0.13 meV per atom in nine of ten, but about one magnetic run in fifty ended in another state."}, "notes": ["A learned potential took the relaxation's first steps, and DFT finished it. No distortion of lower symmetry was looked for, except any that an order of spins or orbitals brings, so the crystal may be unstable against one.", "The values with spin–orbit coupling rest on a further run, with no atom moved and the spins started along c. All the others leave it out. In our tests on six compounds, our DFT code and VASP differed by 0.01 eV per atom on average in the coupling's effect on the formation energy.", "The hull is built from a list of measured and predicted phases of these elements, in the same method. Most of those were relaxed by a learned potential and then loosely by DFT, which in a few left the potential's cell as it was.", "The energies of the metals with a U, and of O₂, F₂ and Cl₂, each have a shift that is fitted to measured formation enthalpies.", "A label such as V1 counts that element's sites, in the structure's order.", "Our list of phases has no other structure of this formula, so none was compared.", "In our tests on five chlorides and bromides, the gap in r²SCAN with a U was up to 1.5 eV too narrow.", "r²SCAN+U+rVV10 can choose the wrong magnetic order, or give one to a crystal that really has none.", "With a U, an order of the d orbitals can distort a crystal far more than it really does."], "caution": "Some of these results are doubtful; see the notes after them.", "values": {"formation_energy_eV_per_atom": -0.773, "energy_above_hull_meV_per_atom": 181, "band_gap_eV": 0.3, "gap_is_direct": false, "least_direct_gap_eV": 0.94, "density_g_per_cm3": 4.83, "volume_Å3_per_atom": 32.81, "magnetic_order": "ferromagnetic", "kind_of_order_is_decided_in_this_method": false, "net_moment_μB_per_formula_unit": 3.0, "formation_energy_with_spin_orbit_eV_per_atom": -0.75, "band_gap_with_spin_orbit_eV": 0.29, "dimensions_of_bonding": 3, "is_polar": true, "nearest_neighbours_Å": {"V–Br": 2.37, "Hg–Br": 3.03, "Tl–Br": 3.34}, "neighbours": {"Tl": "8 Br at 3.34 to 3.63 Å", "Hg": "6 Br at 3.03 to 3.55 Å [1 more Br at 4.07 Å]", "V1 and V2": "4 Br at 2.37 to 2.39 Å [VBr₄ tetrahedron, angles 102 to 118°]", "Br1 and Br4": "1 V at 2.37 to 2.38 Å and 1 Hg at 3.07 to 3.12 Å (V–Br–Hg 91 to 111°)", "Br2 and Br5": "1 V at 2.37 to 2.39 Å, 1 Tl at 3.40 Å and 1 Hg at 3.28 to 3.55 Å", "Br3 and Br6": "1 V at 2.37 to 2.38 Å and 2 Tl at 3.34 to 3.63 Å", "Br7 and Br8": "1 V at 2.38 to 2.39 Å, 1 Hg at 3.03 to 3.07 Å and 1 Tl at 3.38 to 3.41 Å"}, "shortest_distances_of_other_pairs_Å": {"Hg–V": 3.94}, "lowest_mixture_of_other_formulas": [{"formula": "TlHgBr3", "space_group": "Pnma", "share_of_atoms": 0.417, "formation_energy_eV_per_atom": -0.725, "structure_is_by_analogy": true}, {"formula": "VBr3", "space_group": "P-1", "share_of_atoms": 0.333, "formation_energy_eV_per_atom": -1.048, "structure_is_by_analogy": true}, {"formula": "VBr2", "space_group": "P-3m1", "share_of_atoms": 0.25, "formation_energy_eV_per_atom": -1.209, "structure_is_from": "the Materials Project"}], "energy_above_that_mixture_meV_per_atom": 181}, "structure": {"cell": {"a": 6.681, "b": 6.882, "c": 9.838, "alpha": 83.72, "beta": 73.25, "gamma": 65.37}, "sites": [["Tl", "1a", 0, 0, 0], ["Hg", "1a", 0.558, 0.4971, 0.5041], ["V", "1a", 0.428, 0.0822, 0.3365], ["V", "1a", 0.8702, 0.5954, 0.801], ["Br", "1a", 0.0359, 0.745, 0.5949], ["Br", "1a", 0.0797, 0.1074, 0.3048], ["Br", "1a", 0.1309, 0.443, 0.9425], ["Br", "1a", 0.4, 0.1216, 0.579], ["Br", "1a", 0.5134, 0.3654, 0.207], ["Br", "1a", 0.556, 0.8852, 0.9372], ["Br", "1a", 0.7488, 0.3327, 0.7581], ["Br", "1a", 0.7573, 0.7551, 0.2728]], "relaxed_in": "r²SCAN+U+rVV10 (U = 1 eV on V)", "before_relaxation": {"source": "a calculated one from the Alexandria database", "space_group": "R-3", "cell": {"a": 7.316, "c": 32.009}, "sites": [["Tl", "3a", 0, 0, 0], ["Hg", "3b", 0, 0, 0.5], ["V", "6c", 0, 0, 0.2476], ["Br", "6c", 0, 0, 0.1756], ["Br", "18f", 0.0136, 0.3853, 0.9393]]}}, "notes_on_the_results": {"notes": ["Another state ties with parallel spins, which are shown by convention.", "The crystal's relaxation moved far from the starting structure.", "The crystal's relaxation began in space group R-3 with 12 atoms in the primitive cell, and didn't keep that symmetry.", "Through its 8 Br, Tl shares edges with 1 Hg and 3 V, and corners with 4 Tl, 2 Hg and 2 V. Through its 6 Br, Hg shares edges with 1 Tl and 1 V, and corners with 2 Tl and 4 V. Through its 4 Br, V1 shares edges with 1 Tl and 1 Hg, and corners with 1 Tl and 2 Hg. Through its 4 Br, V2 shares edges with 2 Tl, and corners with 1 Tl and 2 Hg.", "The crystal's strongest bonds, judged by their lengths, formed layers before its relaxation, and now form a three-dimensional network. A bond that joins them, Hg–Br, has shortened from 4.14 to 3.03 Å.", "The formation energy is relative to hcp Tl, solid Hg, V's fitted energy and solid Br₂.", "The magnetic order is undecided, since the lowest states are too close to rank with confidence.", "The gap depends on the order: in r²SCAN+U+rVV10 and on the same k-points, another state, with opposed spins and no net moment, has a gap that is 0.12 eV wider.", "Occupations of the d shells' natural orbitals, out of 1 for each spin, with U = 1 eV on V: V2, majority 0.99, 0.97, 0.26 × 2, 0.25 and minority 0.20, 0.19, 0.18, 0.09 × 2; V1, majority 0.98 × 2, 0.27, 0.26, 0.24 and minority 0.20, 0.19, 0.18, 0.09 × 2.", "The electrons with a U may settle in several states, and this is the lowest that a search found in this cell. The orbitals with a U have less symmetry than the starting structure, and the atoms were free to follow.", "The band gap runs from the top of the valence bands at the zone-boundary point k = (0.5, 0.5, 0.5) in the minority spin to the bottom of the conduction bands at the zone-boundary point k = (0, 0, 0.5) in the other. The least direct gap within one spin lies at a point near k = (0.4, 0.06, 0.64). Here k is in the reciprocal axes of the conventional cell."]}, "run_times": {"relaxation_and_ground_state": ["The learned potential PET-OMat, first guess at the structure, which DFT may not use (12 atoms): 15 s on 4 vCPUs (AMD EPYC).", "Our DFT code, r²SCAN+U+rVV10 single point (12 atoms, 25 k-points, spin-polarised): 2.1 min on 4 vCPUs (Intel Xeon).", "Our DFT code, r²SCAN+U+rVV10 single point (12 atoms, 32 k-points, spin-polarised, light settings): 32 s on 16 vCPUs (Intel Xeon).", "Our DFT code, r²SCAN+U+rVV10 search for the lowest filling of the orbitals, 3 runs (12 atoms, spin-polarised, light settings): from 43 s (8 k-points) to 6.5 min (2×2×2 k-mesh) on 4 vCPUs (Intel Xeon), summing to 8.5 min.", "Our DFT code, r²SCAN+U+rVV10 single point, 6 runs (12 atoms): from 19 s (32 k-points, light settings) to 81 s (25 k-points, spin-polarised) on 4 vCPUs (Intel Xeon), summing to 4.6 min.", "Our DFT code, r²SCAN+U+rVV10 single point, 26 runs (spin-polarised): from 11 s (24 atoms, 16 k-points, light settings) to 58 s (12 atoms, 144 k-points) on 16 vCPUs, summing to 12 min.", "Our DFT code, r²SCAN+U+rVV10 relaxation, 6 runs (spin-polarised): from 36 s (12 atoms, 60 k-points, 2 steps) to 6.3 min (12 atoms, 81 k-points, 25 steps) on 16 vCPUs, summing to 11 min.", "Our DFT code, r²SCAN+U+rVV10 single point with band energies, 4 runs (12 atoms, spin-polarised): from 15 s (32 k-points, bands at 19 k-points) to 3.4 min (120 k-points, bands at 195 k-points) on 16 vCPUs (Intel Xeon), summing to 5.0 min.", "Our DFT code, r²SCAN+U+rVV10+SOC single point with band energies (12 atoms, 32 k-points, bands at 19 k-points): 80 s on 16 vCPUs (Intel Xeon).", "Together these used 9.1 vCPU-hours."]}}